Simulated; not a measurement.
{"formula": "Pd8ZnSb2", "space_group": "Immm", "property": "orbital make-up of the electronic states", "method": {"name": "r²SCAN, with Löwdin's projections of the states", "program": "our DFT code", "known_error": "In our tests on 61 crystals, our DFT code and VASP agreed within 0.05 eV on a centre and 1 point on a share nine times in ten, but another choice of orbitals often changes a share by 10 to 60% of itself, and typically moves a centre by 0.1 eV, or by 0.3 for an early metal's d and 0.7 for a metal's p."}, "notes": ["Our DFT code projects the states on free atoms' orbitals, made orthogonal by Löwdin's method, and our own script averages over energy, so counts and shares are approximate.", "A shell's centre is the mean energy of the middle 80% of its filled states, over all its element's atoms, and its marks are the means around their 10% and 90% points. Its count includes its share of the bonds, so a formally empty shell has one too.", "In our tests against measurement (in arXiv:1505.05245 and arXiv:2007.11150), r²SCAN put the d states of Zn and Cd 1.6 to 3.2 eV too high.", "Energies are from the Fermi level, and states are counted down to −12 eV, or −17 for Zn 3d, Sb 5s and Sb 5p. A shell may have gaps between its marks, so its centre is a mean and needn't be a level. Weight in a distant band can pull a mark far out, and the centre too.", "Densities of states are of both spins, and are converged to about 5%, except beside narrow peaks and in dips. Those at the Fermi level are averaged over about 0.1 eV, so beside a steep edge they take in its tail.", "The rest of the states lies in shells that aren't named, such as most elements' outer s, or in no orbital, as between the atoms. Most metals' empty p shells aren't projected on, so their neighbours' counts and shares take in part of that weight.", "These states are calculated without spin–orbit coupling, which would split Sb 5p."], "values": {"filled_shells": {"Pd 4d": {"electrons_per_atom": 9.4, "centre_eV": -2.97, "lower_mark_eV": -5.0, "upper_mark_eV": -1.3}, "Zn 3d": {"electrons_per_atom": 10.0, "centre_eV": -7.14, "lower_mark_eV": -7.2, "upper_mark_eV": -6.6}, "Sb 5s": {"electrons_per_atom": 1.5, "centre_eV": -10.45, "lower_mark_eV": -11.5, "upper_mark_eV": -2.9}, "Sb 5p": {"electrons_per_atom": 3.2, "centre_eV": -4.69, "lower_mark_eV": -6.4, "upper_mark_eV": -1.0}}, "states_at_the_fermi_level_per_eV_per_atom": 0.28, "mean_states_per_eV_per_atom_in_ranges_from_the_fermi_level": {"−1.5 to 0 eV": 0.75, "−0.3 to 0 eV": 0.29, "0 to 0.3 eV": 0.29, "0 to 1.5 eV": 0.36}, "shares_at_the_fermi_level_percent": {"Pd 4d": 52, "Sb 5p": 22, "Sb 5s": 4, "the rest": 22}, "states_at_the_fermi_level_per_eV_per_atom_of_its_element": {"Pd 4d": 0.2, "Zn 3d": 0.005, "Sb 5s": 0.055, "Sb 5p": 0.33}}, "structure": {"cell": {"a": 4.136, "b": 7.382, "c": 11.726}, "sites": [["Pd", "4g", 0, 0.2982, 0], ["Pd", "4i", 0, 0, 0.1398], ["Pd", "8l", 0, 0.232, 0.3403], ["Zn", "2b", 0, 0.5, 0.5], ["Sb", "4j", 0.5, 0, 0.3136]], "relaxed_in": "r²SCAN", "starting_structure": "a calculated one from the Alexandria database"}, "ground_state": {"method": "r²SCAN", "program": "our DFT code", "energy_above_hull_meV_per_atom": 18, "magnetic_order": "none"}, "notes_on_the_results": {"notes": ["Within 1.5 eV of the Fermi level the density of states, per eV and atom and averaged over about 0.1 eV, is highest (1.88) at the lower end of that range. Within 1.5 eV of the Fermi level it is lowest (0.28) at the Fermi level."]}, "run_times": {"this_property": ["Our DFT code, r²SCAN single point with density of states (11 atoms, 10×10×10 k-mesh, 18×18×18 k-mesh for the density of states): 97 s on 16 vCPUs (AMD EPYC)."]}}